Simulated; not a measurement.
{"formula": "YTiTaIr2", "space_group": "I-4m2", "property": "Bader charges", "method": {"name": "r²SCAN, with Bader's analysis of the density", "program": "our DFT code", "known_error": "In our tests on over 100 crystals, our DFT code's and VASP's mean charges of an element differed by 0.01 e in the median, and by about 0.3 e at most, in perchlorates, where our DFT code's match a calculation with all the electrons."}, "notes": ["A Bader charge is not an oxidation state: in a salt it's usually smaller, and in an alloy it also counts how the atoms share the space.", "Our own script averages the atoms' charges, and gives any maximum of the density on a bond between two like atoms of a non-metal or metalloid to those atoms.", "Electrons between the atoms, as in an electride, count as an atom's unless the density has a maximum there.", "The values leave out spin–orbit coupling."], "structure": {"cell": {"a": 4.337, "c": 10.532}, "sites": [["Y", "2a", 0, 0, 0], ["Ti", "2c", 0, 0.5, 0.25], ["Ta", "2d", 0, 0.5, 0.75], ["Ir", "4e", 0, 0, 0.3781]], "relaxed_in": "r²SCAN", "starting_structure": "a calculated one from the Alexandria database"}, "values": {"mean_charges_e": {"Y": 1.76, "Ti": 1.41, "Ta": 1.14, "Ir": -2.16}, "mean_basin_volumes_Å3": {"Y": 16.1, "Ti": 10.4, "Ta": 15.9, "Ir": 28.3}}, "ground_state": {"method": "r²SCAN", "program": "our DFT code", "energy_above_hull_meV_per_atom": 12, "magnetic_order": "none"}, "run_times": {"this_property": ["Our DFT code, r²SCAN single point with Bader charges (5 atoms, 864 k-points): 23 s on 4 vCPUs (AMD EPYC)."]}}